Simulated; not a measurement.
{"series": "Mn through openings in graphene", "what_changes": "the opening", "about": "These values are gathered from the members' own records, and the series may have further members that aren't given here. A pair of members is compared in the methods that have both. The methods disagree on it if two put it in opposite orders, each by more than any stated margin, and it's otherwise too close to tell if one is within that margin. Signs are counted likewise. A percentage is null where the mean size is within the margin. Agreement between methods doesn't show that they're right.", "quantities": [{"quantity": "the barrier for one neutral atom to pass through, from where it lands on the upper face (0 where it falls into the opening; a low one can hide a deep trap, as it leaves out the energy to get away), in eV", "methods_and_checks": ["Plane-wave PAW DFT in our DFT code, on a neutral, free-standing sheet. r²SCAN+rVV10 (in TaS₂ and NbS₂, rev-vdW-DF2) relaxed the minima and paths, which the learned potential PET-MAD-S 1.6 proposed, and the other functionals are single points at its structures. The barriers are unchecked, as we found no measured one for a metal's passage through a known opening. Against related measurements, mostly on supported sheets or bulk crystals, r²SCAN+rVV10 missed two of our marks. Taking a top under the free atom's energy plus 0.3 eV as passable, it gave 4 of 5 reported outcomes (3 of them inferred with DFT's help), but not the only one that was blocked, Au at bilayer silica. For K on graphene it gave a binding 46% (0.46 eV) stronger, and a height just over 7% lower, than those on graphite, against marks of 25% and 7%. It met our marks on 6 bond lengths in graphene's holes (1.2% off on average; 4 are EXAFS fits of N-doped carbon powders) and on adatoms' sites and magnetism (5 of 6 right, but not Co's site). The search can miss a lower path or minimum. A second one, with other random starts and twice the effort, moved 5 of 58 random cases' barriers by over 0.1 eV: one down by 0.4 eV (53%), and four up by 8 to 14%. Another learned potential led DFT to a barrier over 0.1 eV lower in 2 of 27 (by 4 to 5%), and to such a deeper minimum in 1 of 28 (by 7% of its binding). Cells about twice as large moved 10 barriers by 0.05 eV on average (1.5% of their mean, but 45% of the smallest), and their binding energies by up to 7%, though the cases that depend most on the k-mesh weren't among them. In 4 cases VASP, on the same structures, differed by up to 0.02 eV in the barrier (at most 8%) and up to 0.13 eV in the binding energy (29% of that one)."], "members": [{"member": "a 21.8° tilt boundary of pentagons and heptagons", "note": "In r²SCAN+rVV10 the cell's moment is 5 μB at the upper landing and 3 at the top, so the barrier assumes that the spin changes freely on the way.", "r²SCAN+rVV10": 5.19, "HSE06+rVV10": 5.94, "rev-vdW-DF2": 4.38, "RPBE": 4.39}, {"member": "a Stone–Wales defect", "note": "In r²SCAN+rVV10 the cell's moment is 5 μB at the upper landing and 3 at the top, so the barrier assumes that the spin changes freely on the way.", "r²SCAN+rVV10": 3.49, "HSE06+rVV10": 4.42, "rev-vdW-DF2": 2.87, "RPBE": 3.1}, {"member": "no defect", "note": "In r²SCAN+rVV10 the cell's moment is 5 μB at the upper landing and 1 at the top, so the barrier assumes that the spin changes freely on the way. The finer k-mesh moved r²SCAN+rVV10's binding energy from 0.29 to 0.41 eV, so it probably depends on the cell's size too.", "r²SCAN+rVV10": 8.27, "HSE06+rVV10": 9.26, "rev-vdW-DF2": 7.08, "RPBE": 7.13}, {"member": "a single C vacancy", "note": "In r²SCAN+rVV10 the opening holds the atom 5.5 eV more tightly than the perfect sheet does, so getting away costs more than passing.", "r²SCAN+rVV10": 2.81, "HSE06+rVV10": 2.83, "rev-vdW-DF2": 2.79, "RPBE": 2.86}, {"member": "a single C vacancy whose 3 rim atoms are replaced by N", "note": "In r²SCAN+rVV10 the cell's moment is 6 μB at the upper landing and 2 at the top, so the barrier assumes that the spin changes freely on the way. In r²SCAN+rVV10 the opening holds the atom 3.8 eV more tightly than the perfect sheet does, so getting away costs more than passing.", "r²SCAN+rVV10": 2.46, "HSE06+rVV10": 3.0, "rev-vdW-DF2": 1.78, "RPBE": 2.05}, {"member": "a divacancy", "note": "In r²SCAN+rVV10 the opening holds the atom 4.8 eV more tightly than the perfect sheet does, so getting away costs more than passing.", "r²SCAN+rVV10": 0.26, "HSE06+rVV10": 0.23, "rev-vdW-DF2": 0.24, "RPBE": 0.32}, {"member": "a divacancy rebuilt as three pentagons and three heptagons", "note": "In r²SCAN+rVV10 the cell's moment is 6 μB at the upper landing and 1 at the top, so the barrier assumes that the spin changes freely on the way. Another proposed path gave no reliable top, and could be lower.", "r²SCAN+rVV10": 3.21, "HSE06+rVV10": 4.07, "rev-vdW-DF2": 2.38, "RPBE": 2.82}, {"member": "a divacancy whose 4 rim atoms are replaced by N", "note": "From above the atom relaxes as far as it does from below, so no barrier was found on the way in. What holds it back is the depth of its minimum. In r²SCAN+rVV10 the opening holds the atom 6.3 eV more tightly than the perfect sheet does, so getting away costs more than passing.", "r²SCAN+rVV10": 0.0}, {"member": "a divacancy whose 4 rim atoms are replaced by N and O in turn", "note": "In r²SCAN+rVV10 the opening holds the atom 2.7 eV more tightly than the perfect sheet does, so getting away costs more than passing.", "r²SCAN+rVV10": 0.24, "HSE06+rVV10": 0.22, "rev-vdW-DF2": 0.26, "RPBE": 0.31}, {"member": "a divacancy whose 4 rim atoms are replaced by O", "note": "In r²SCAN+rVV10 the cell's moment is 5 μB at the upper landing and 3 at the top, so the barrier assumes that the spin changes freely on the way.", "r²SCAN+rVV10": 1.09, "HSE06+rVV10": 1.56, "rev-vdW-DF2": 0.7, "RPBE": 0.76}, {"member": "a divacancy whose 4 rim atoms each carry one H", "note": "In r²SCAN+rVV10 the cell's moment is 5 μB at the upper landing and 3 at the top, so the barrier assumes that the spin changes freely on the way.", "r²SCAN+rVV10": 0.79, "HSE06+rVV10": 1.05, "rev-vdW-DF2": 0.41, "RPBE": 0.49}, {"member": "a trivacancy", "note": "From above the atom relaxes as far as it does from below, so no barrier was found on the way in. What holds it back is the depth of its minimum. In r²SCAN+rVV10 the opening holds the atom 5.4 eV more tightly than the perfect sheet does, so getting away costs more than passing.", "r²SCAN+rVV10": 0.0}, {"member": "a four-atom hole (one C and its three neighbours)", "note": "From above the atom relaxes as far as it does from below, so no barrier was found on the way in. What holds it back is the depth of its minimum. Another drop stopped further out, at a height of 1.9 Å and 1.8 eV higher in r²SCAN+rVV10, and the hop in from there wasn't climbed. In r²SCAN+rVV10 the opening holds the atom 3.2 eV more tightly than the perfect sheet does, so getting away costs more than passing.", "r²SCAN+rVV10": 0.0}, {"member": "a four-atom hole (one C and its three neighbours) whose 6 rim atoms each carry one H", "r²SCAN+rVV10": 0.81, "HSE06+rVV10": 0.87, "rev-vdW-DF2": 0.54, "RPBE": 0.59}, {"member": "a six-atom hole (one ring)", "note": "From above the atom relaxes as far as it does from below, so no barrier was found on the way in. What holds it back is the depth of its minimum. In r²SCAN+rVV10 the opening holds the atom 5.8 eV more tightly than the perfect sheet does, so getting away costs more than passing.", "r²SCAN+rVV10": 0.0}, {"member": "a six-atom hole (one ring) whose 6 rim atoms are replaced by N", "note": "From above the atom relaxes as far as it does from below, so no barrier was found on the way in. What holds it back is the depth of its minimum. In r²SCAN+rVV10 the opening holds the atom 4.1 eV more tightly than the perfect sheet does, so getting away costs more than passing.", "r²SCAN+rVV10": 0.0}, {"member": "a six-atom hole (one ring) whose 6 rim atoms are replaced by O", "r²SCAN+rVV10": 1.1, "HSE06+rVV10": 1.13, "rev-vdW-DF2": 1.07, "RPBE": 1.05}, {"member": "a six-atom hole (one ring) whose 6 rim atoms each carry one F", "note": "A trap lies on the path, out of which the atom has to climb about 2.6 eV in r²SCAN+rVV10, more than the barrier from above. The top is a crossing of two electronic states, and not a smooth saddle. Other functionals would put that crossing elsewhere, so their single points there are probably too low.", "r²SCAN+rVV10": 1.03, "HSE06+rVV10": 1.16, "rev-vdW-DF2": 1.04, "RPBE": 1.31}, {"member": "a six-atom hole (one ring) whose 6 rim atoms each carry one H", "note": "The highest hop stays outside the sheet, on one face, so the crossing itself is easier than the barrier.", "r²SCAN+rVV10": 1.52, "HSE06+rVV10": 1.69, "rev-vdW-DF2": 1.39, "RPBE": 1.41}], "agreement": {"margin": 0.1, "all methods": {"on_each_member's_sign": {"agree": 14, "disagree": 0}, "on_each_pair's_order": {"agree": 81}}, "HSE06+rVV10 against r²SCAN+rVV10": {"on_each_member's_sign": {"agree": 14, "disagree": 0}, "on_each_pair's_order": {"agree": 84, "disagree": 1, "too_close_to_tell": 6}, "mean_difference": 0.369, "mean_absolute_difference_as_percent_of_the_mean_size": 16.3, "mean_absolute_difference_in_changes_between_members_as_percent_of_their_mean_size": 18.7}, "rev-vdW-DF2 against r²SCAN+rVV10": {"on_each_member's_sign": {"agree": 14, "disagree": 0}, "on_each_pair's_order": {"agree": 84, "disagree": 1, "too_close_to_tell": 6}, "mean_difference": -0.381, "mean_absolute_difference_as_percent_of_the_mean_size": 16.7, "mean_absolute_difference_in_changes_between_members_as_percent_of_their_mean_size": 19.0}, "RPBE against r²SCAN+rVV10": {"on_each_member's_sign": {"agree": 14, "disagree": 0}, "on_each_pair's_order": {"agree": 84, "disagree": 0, "too_close_to_tell": 7}, "mean_difference": -0.263, "mean_absolute_difference_as_percent_of_the_mean_size": 14.3, "mean_absolute_difference_in_changes_between_members_as_percent_of_their_mean_size": 17.7}}}, {"quantity": "the atom's binding energy in the deepest minimum that was found at the opening with the sheet's atoms in their places, from the free atom (positive where it binds), in eV", "methods_and_checks": ["Plane-wave PAW DFT in our DFT code, on a neutral, free-standing sheet. r²SCAN+rVV10 (in TaS₂ and NbS₂, rev-vdW-DF2) relaxed the minima and paths, which the learned potential PET-MAD-S 1.6 proposed, and the other functionals are single points at its structures. The barriers are unchecked, as we found no measured one for a metal's passage through a known opening. Against related measurements, mostly on supported sheets or bulk crystals, r²SCAN+rVV10 missed two of our marks. Taking a top under the free atom's energy plus 0.3 eV as passable, it gave 4 of 5 reported outcomes (3 of them inferred with DFT's help), but not the only one that was blocked, Au at bilayer silica. For K on graphene it gave a binding 46% (0.46 eV) stronger, and a height just over 7% lower, than those on graphite, against marks of 25% and 7%. It met our marks on 6 bond lengths in graphene's holes (1.2% off on average; 4 are EXAFS fits of N-doped carbon powders) and on adatoms' sites and magnetism (5 of 6 right, but not Co's site). The search can miss a lower path or minimum. A second one, with other random starts and twice the effort, moved 5 of 58 random cases' barriers by over 0.1 eV: one down by 0.4 eV (53%), and four up by 8 to 14%. Another learned potential led DFT to a barrier over 0.1 eV lower in 2 of 27 (by 4 to 5%), and to such a deeper minimum in 1 of 28 (by 7% of its binding). Cells about twice as large moved 10 barriers by 0.05 eV on average (1.5% of their mean, but 45% of the smallest), and their binding energies by up to 7%, though the cases that depend most on the k-mesh weren't among them. In 4 cases VASP, on the same structures, differed by up to 0.02 eV in the barrier (at most 8%) and up to 0.13 eV in the binding energy (29% of that one)."], "members": [{"member": "a 21.8° tilt boundary of pentagons and heptagons", "r²SCAN+rVV10": 1.01, "HSE06+rVV10": 0.73, "rev-vdW-DF2": 0.69, "RPBE": 0.3}, {"member": "a Stone–Wales defect", "r²SCAN+rVV10": 1.1, "HSE06+rVV10": 0.75, "rev-vdW-DF2": 0.89, "RPBE": 0.44}, {"member": "no defect", "note": "The finer k-mesh moved r²SCAN+rVV10's binding energy from 0.29 to 0.41 eV, so it probably depends on the cell's size too.", "r²SCAN+rVV10": 0.41, "HSE06+rVV10": 0.03, "rev-vdW-DF2": 0.2, "RPBE": -0.24}, {"member": "a single C vacancy", "r²SCAN+rVV10": 5.89, "HSE06+rVV10": 5.12, "rev-vdW-DF2": 6.2, "RPBE": 5.48}, {"member": "a single C vacancy whose 3 rim atoms are replaced by N", "r²SCAN+rVV10": 4.24, "HSE06+rVV10": 3.89, "rev-vdW-DF2": 3.93, "RPBE": 3.31}, {"member": "a divacancy", "r²SCAN+rVV10": 5.24, "HSE06+rVV10": 4.6, "rev-vdW-DF2": 4.89, "RPBE": 4.03}, {"member": "a divacancy rebuilt as three pentagons and three heptagons", "note": "Another proposed path gave no reliable top, and could be lower.", "r²SCAN+rVV10": 1.76, "HSE06+rVV10": 1.6, "rev-vdW-DF2": 1.34, "RPBE": 0.96}, {"member": "a divacancy whose 4 rim atoms are replaced by N", "r²SCAN+rVV10": 6.68, "HSE06+rVV10": 5.95, "rev-vdW-DF2": 6.65, "RPBE": 5.72}, {"member": "a divacancy whose 4 rim atoms are replaced by N and O in turn", "r²SCAN+rVV10": 3.13, "HSE06+rVV10": 2.84, "rev-vdW-DF2": 2.77, "RPBE": 1.95}, {"member": "a divacancy whose 4 rim atoms are replaced by O", "note": "In its deepest minimum the guest has opened a bond of the sheet, and pushed one O 1.6 Å from its site. That minimum still counts, as each atom keeps at least half of its bonds.", "r²SCAN+rVV10": 1.15, "HSE06+rVV10": 0.6, "rev-vdW-DF2": 0.89, "RPBE": 0.38}, {"member": "a divacancy whose 4 rim atoms each carry one H", "r²SCAN+rVV10": 0.8, "HSE06+rVV10": 0.44, "rev-vdW-DF2": 0.6, "RPBE": 0.1}, {"member": "a trivacancy", "r²SCAN+rVV10": 5.8, "HSE06+rVV10": 5.34, "rev-vdW-DF2": 5.54, "RPBE": 4.67}, {"member": "a four-atom hole (one C and its three neighbours)", "r²SCAN+rVV10": 3.57, "HSE06+rVV10": 3.04, "rev-vdW-DF2": 3.23, "RPBE": 2.43}, {"member": "a four-atom hole (one C and its three neighbours) whose 6 rim atoms each carry one H", "r²SCAN+rVV10": 1.23, "HSE06+rVV10": 0.96, "rev-vdW-DF2": 1.05, "RPBE": 0.59}, {"member": "a six-atom hole (one ring)", "r²SCAN+rVV10": 6.2, "HSE06+rVV10": 5.94, "rev-vdW-DF2": 6.74, "RPBE": 6.25}, {"member": "a six-atom hole (one ring) whose 6 rim atoms are replaced by N", "r²SCAN+rVV10": 4.48, "HSE06+rVV10": 4.1, "rev-vdW-DF2": 4.25, "RPBE": 3.75}, {"member": "a six-atom hole (one ring) whose 6 rim atoms are replaced by O", "note": "In its deepest minimum the guest has opened a bond of the sheet, and pushed one O 1.6 Å from its site. That minimum still counts, as each atom keeps at least half of its bonds.", "r²SCAN+rVV10": 1.13, "HSE06+rVV10": 0.69, "rev-vdW-DF2": 0.88, "RPBE": 0.46}, {"member": "a six-atom hole (one ring) whose 6 rim atoms each carry one F", "note": "In r²SCAN+rVV10 a minimum with an atom of the sheet out of its place lies 2.55 eV deeper. The top is a crossing of two electronic states, and not a smooth saddle. Other functionals would put that crossing elsewhere, so their single points there are probably too low.", "r²SCAN+rVV10": 0.71, "HSE06+rVV10": 0.23, "rev-vdW-DF2": 0.49, "RPBE": 0.01}, {"member": "a six-atom hole (one ring) whose 6 rim atoms each carry one H", "r²SCAN+rVV10": 0.77, "HSE06+rVV10": 0.38, "rev-vdW-DF2": 0.62, "RPBE": 0.23}], "agreement": {"margin": 0.1, "all methods": {"on_each_member's_sign": {"agree": 16, "disagree": 1, "too_close_to_tell": 2}, "on_each_pair's_order": {"agree": 156, "disagree": 3, "too_close_to_tell": 12}}, "HSE06+rVV10 against r²SCAN+rVV10": {"on_each_member's_sign": {"agree": 18, "disagree": 0, "too_close_to_tell": 1}, "on_each_pair's_order": {"agree": 158, "disagree": 1, "too_close_to_tell": 12}, "mean_difference": -0.425, "mean_absolute_difference_as_percent_of_the_mean_size": 14.6, "mean_absolute_difference_in_changes_between_members_as_percent_of_their_mean_size": 7.2}, "rev-vdW-DF2 against r²SCAN+rVV10": {"on_each_member's_sign": {"agree": 19, "disagree": 0}, "on_each_pair's_order": {"agree": 158, "disagree": 0, "too_close_to_tell": 13}, "mean_difference": -0.182, "mean_absolute_difference_as_percent_of_the_mean_size": 9.3, "mean_absolute_difference_in_changes_between_members_as_percent_of_their_mean_size": 8.7}, "RPBE against r²SCAN+rVV10": {"on_each_member's_sign": {"agree": 16, "disagree": 1, "too_close_to_tell": 2}, "on_each_pair's_order": {"agree": 158, "disagree": 1, "too_close_to_tell": 12}, "mean_difference": -0.762, "mean_absolute_difference_as_percent_of_the_mean_size": 26.4, "mean_absolute_difference_in_changes_between_members_as_percent_of_their_mean_size": 12.8}}}]}